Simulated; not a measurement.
{"formula": "InVBr4", "space_group": "C2/m", "property": "Bader charges", "method": {"name": "r²SCAN+U+rVV10 (U = 1 eV on V), with Bader's analysis of the density", "program": "our DFT code", "known_error": "In our tests on over 100 crystals, our DFT code's and VASP's mean charges of an element differed by 0.01 e in the median, and by about 0.3 e at most, in perchlorates, where our DFT code's match a calculation with all the electrons."}, "notes": ["A Bader charge is not an oxidation state: in a salt it's usually smaller, and in an alloy it also counts how the atoms share the space.", "Our own script averages the atoms' charges, and gives any maximum of the density on a bond between two like atoms of a non-metal or metalloid to those atoms.", "Electrons between the atoms, as in an electride, count as an atom's unless the density has a maximum there.", "The remaining notes are on the crystal's structure and ground state.", "r²SCAN+U+rVV10 can choose the wrong magnetic order, or give one to a crystal that really has none."], "caution": "The crystal's structure or ground state is in some doubt; see the notes after the results.", "structure": {"cell": {"a": 12.453, "b": 3.917, "c": 7.201, "beta": 102.18}, "sites": [["In", "2a", 0, 0, 0], ["V", "2d", 0, 0.5, 0.5], ["Br", "4i", 0.1185, 0, 0.3952], ["Br", "4i", 0.3714, 0, 0.1622]], "relaxed_in": "r²SCAN+U+rVV10 (U = 1 eV on V)", "starting_structure": "a calculated one from the Alexandria database"}, "values": {"mean_charges_e": {"In": 1.05, "V": 1.38, "Br": -0.61}, "mean_basin_volumes_Å3": {"In": 21.6, "V": 12.1, "Br": 34.3}}, "ground_state": {"method": "r²SCAN+U+rVV10", "program": "our DFT code", "energy_above_hull_meV_per_atom": 91, "magnetic_order": "ferromagnetic", "kind_of_order_is_decided_in_this_method": false}, "notes_on_the_results": {"notes": ["The remaining notes are on the crystal's structure and ground state.", "The magnetic order is undecided, since the lowest states are too close to rank with confidence.", "The crystal comes out as a metal with its U, which suits insulators: a U favours moments, and an order of charges or orbitals that would open a gap can be missed."]}, "run_times": {"this_property": ["Our DFT code, r²SCAN+U+rVV10 single point with Bader charges (6 atoms, 640 k-points, spin-polarised): 34 s on 16 vCPUs (Intel Xeon)."]}}